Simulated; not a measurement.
{"step": "SiF3I* → SiF2I* + F*", "face": "HfSi(210)", "about": "Part of a network of reactions for the thermal atomic layer deposition of HfSi on itself. The slab was cut from the crystal at rev-vdW-DF2's lattice (a = 6.878, b = 3.778, c = 5.234 Å), and is 6.0 Å thick, with its lowest 42% of atoms held and Si outermost. In rev-vdW-DF2 it had the lowest surface energy of 39 endings of 9 low-index faces that aren't polar, each in its smallest cell, at chemical potentials midway between those of the film's equilibria with its two neighbouring solids. In rev-vdW-DF2's tests of this slab with Cl, CO and an adatom, a finer k-mesh than the energies' moved an energy of adsorption by up to 0.004 eV (0.2%), a wider cell (where the site was the same) by 0.009 eV (0.5%), and more held layers by 0.07 eV (4.1%), where the percentages are of those energies' mean size.", "method": "Plane-wave PAW DFT in our DFT code. rev-vdW-DF2 made the structures and vibrations, from starts that learned potentials proposed, and r²SCAN+rVV10, optB88-vdW and RPBE are single points on those structures. optB88-vdW is close kin to rev-vdW-DF2, so their agreement shows little, and RPBE has no dispersion, so it binds large fragments too weakly. A star marks what is adsorbed. Each fragment is alone in its cell on a clean face, where a film that grows is crowded and rough. Energies are electronic, with no zero-point energy unless they say so. The slab is Hf24Si24, with its lowest 20 atoms held, in a cell of 1.07 nm² by 25 Å, with a dipole correction. Its k-mesh is 2×2 shifted for structures and 3×3 for energies, which are extrapolated from a Gaussian smearing of 0.2 eV. Each energy had a search for lower electronic states. rev-vdW-DF2's also tested for a magnet, and the other methods have spin only where it found one. Wavenumbers are with the slab held still, so by the reduced mass the stretch of a bond to one of its atoms is too low, by up to about half where that atom is much the lighter. Reactants and products are each at their lowest found, and apart, from runs that aren't among those timed here. For a metal complex that any cycle doses, a whole silane, H2, O2, O3 and N2O, that is only among the forms in which it lands from the gas. Free molecules and solids were relaxed in rev-vdW-DF2 too, in cells and meshes of their own, and each method has one cutoff for them and the slab. Atoms count as bonded within 1.22 times the sum of their covalent radii plus 0.1 Å, and hollows of different stacking aren't told apart.", "search": "The learned potential PET-MAD began 36 scans and 80 guesses with the bonds half made, and refined the lowest. Another learned potential climbed from 32 copies of the lowest tops. DFT tried 1 of the lowest paths, and a lower one may exist. Moves between sites and conformers are taken to be faster than the step. One calculator jumped between all these structures, which is the likely cause of any warning on its trajectory's energy.", "known_errors": ["Against 15 barriers of small molecules on Ru, Rh, Ir and NiAl, derived from measurements (three are those of functionals that match molecular beams, one of them RPBE), the mean absolute error was 0.41 eV (46% of the mean size) in rev-vdW-DF2, 0.50 (55%) in r²SCAN+rVV10, 0.35 (39%) in optB88-vdW and 0.16 (18%) in RPBE. On average rev-vdW-DF2 put the 7 from the gas 0.56 eV (77%) too low, the 5 splittings on the surface 0.29 eV (31%) too low and the 3 recombinations 0.28 eV (22%) too high. In rev-vdW-DF2, 29 differences between them of over 0.2 eV (0.87 on average) were 58% off, and 86% had the right sign. So rev-vdW-DF2 missed our pass mark (0.2 eV and 25%, with differences under 50% off and 85% right in sign). RPBE met it. Trends between faces are barely tested. No measured case had a halogen, a precursor or a large ligand, or was on Mo or a silicide.", "A random 162 steps were searched again on PET-MAD alone, about three times as hard and from another seed. In rev-vdW-DF2 its top was over 0.1 eV lower (about 14% of a typical barrier) in 24, and that much higher in 11. Only 10 of the lower ones were converged saddles that lead to the products, and those were at most 0.5 eV lower.", "As a test of the program alone, VASP made r²SCAN+rVV10 single points on the same structures for 1099 steps of smaller fragments without spin. Its barriers differed from our DFT code's by a mean 0.004 eV (0.6% of their mean size), and by at most 0.03."], "outcome": "On the lowest proposed path DFT couldn't converge this step's saddle, so the barrier is only an estimate, which may be too high or too low. The top is no stationary point: DFT relaxed it with its reacting coordinates held where PET-MAD's path was highest, and with springs on any other bond within the adsorbate that was about to part. Its distances from the slab were held too, as a first relaxation slid away from that point or was otherwise unsound. ", "reaction_energy_eV": {"rev-vdW-DF2": -1.49, "r²SCAN+rVV10": -1.39, "optB88-vdW": -1.52, "RPBE": -1.16, "range": "0.36 eV, 26% of their mean size (0.13 eV without RPBE)", "signs": "agree"}, "in_rev-vdW-DF2": {"apart": {"SiF3I*": "I to 1 Hf", "F*": "F to 1 Hf", "SiF2I*": "F to 1 Hf; Si to 2 Hf; I to 1 Hf"}, "at_the_top": {"bonds_to_the_slab_Å": {"F4–Hf(s)": [2.39], "I5–Hf(s)": [2.93]}, "own_bonds_Å": {"F1–Si2": 1.58, "Si2–F3": 1.58, "Si2–F4": 1.72, "Si2–I5": 2.46}, "bader_charge_e": -0.18, "bader_charges_e": {"F1": -0.84, "Si2": 2.76, "F3": -0.85, "F4": -0.89, "I5": -0.36}, "work_function_eV": {"clean": 4.4, "with_it": 3.97}, "d_band_centre_of_the_bonded_atoms_when_clean_eV": 1.42, "largest_move_of_a_slab_atom_Å": 0.1, "wavenumbers_cm-1": "9 35 41 84 93 110 143 166 193 276 307 421 549 857 953", "structure_Å": "F1 0.00 0.00 4.09; Si2 1.00 -0.17 2.88; F3 1.91 -1.44 3.13; F4 -0.05 -0.62 1.60; I5 2.40 1.82 2.52; Hf(s) 0.14 -0.54 -0.78; Hf(s) 2.27 2.02 -0.40"}}, "notes": ["SiF3I* is taken as it lands from the gas, with no full bond from its Si to the slab. A form with one may be much lower, and may be the one in which it lands on another face."], "run_times": ["a search for a fragment's poses with the learned potential PET-MAD (53 atoms): 468 s on 16 vCPUs (Intel Xeon).", "a search for a step's saddles with the learned potential PET-MAD (53 atoms): 2,082 s on 16 vCPUs (AMD EPYC).", "rev-vdW-DF2 search for a saddle and its ends in our DFT code, with the learned potential PET-MAD choosing the steps (53 atoms): 5,741 s on 16 vCPUs (Intel Xeon).", "rev-vdW-DF2 relaxation of a slab in our DFT code (48 atoms): 69 s on 16 vCPUs (Intel Xeon).", "rev-vdW-DF2 single point on a slab in our DFT code, with a search for lower electronic states, 3 runs (48 to 53 atoms): 46 to 417 s each on 16 vCPUs (AMD EPYC, Intel Xeon).", "r²SCAN+rVV10 single point on a slab in our DFT code, with a search for lower electronic states, 2 runs (48 to 53 atoms): 94 to 212 s each on 16 vCPUs (AMD EPYC, Intel Xeon).", "optB88-vdW single point on a slab in our DFT code, with a search for lower electronic states, 2 runs (48 to 53 atoms): 40 to 55 s each on 16 vCPUs (AMD EPYC, Intel Xeon).", "RPBE single point on a slab in our DFT code, with a search for lower electronic states, 2 runs (48 to 53 atoms): 33 to 40 s each on 16 vCPUs (AMD EPYC).", "searches for saddles and their ends with a learned potential, and not DFT (53 atoms): 23 s on one shared H100.", "rev-vdW-DF2 relaxation of a held top in our DFT code, with the learned potential PET-MAD choosing the steps (53 atoms): 97 s on 16 vCPUs (Intel Xeon).", "rev-vdW-DF2 force constants of an adsorbate by finite differences in our DFT code (53 atoms): 339 s on 16 vCPUs (AMD EPYC)."]}